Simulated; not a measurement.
{"material": "Ga(010) on OsO₂(110) (rutile structure)", "family": "metal films on ceramics with which they would react", "design": {"metal": "Ga(010)", "substrate": "OsO2(110)"}, "interface": "Ga(010) on OsO₂(110) (rutile structure)", "metal_structure": "α-gallium", "model": "A clean film on a clean face, at 0 K. It is strained to a common cell with at least six of its atoms to a layer, and never to a smaller one or a multiple of that, even where the two lattices match, so it usually meets the face at many different sites. The work of adhesion is the work to part them, or twice the metal's surface energy if that is less. The contact angle follows from it by the Young–Dupré equation.", "method": "r²SCAN+rVV10 with PAW at 450 eV, in the DFT code. The learned potential PET-MAD searched for the face's reconstruction and the film's placing, and DFT relaxed the lowest that it found, with the ceramic's lower half held and the film's outer layers rigid. There is no dipole correction. Each material's crystal and surface energy, and an insulator's band edges, were calculated once beforehand, and aren't among this design's timed runs.", "check_against_measurements": {"summary": "This method failed its check. On 45 pairs that would react, changes in the work of adhesion were 1.3 J/m² from those of liquid drops, mostly read at second hand, where 0.45 was allowed and predicting none gives 0.94. Under half of the large changes had the right sign. The drops' works were divided by 0.78, for temperature. A real drop lies on the products of its reaction, while this film lies on the unreacted crystal. The angle was not scored, and the height and any barrier are unchecked.", "properties": {}}, "caution": "Some of these results are doubtful; see the notes after them.", "work_of_adhesion_J_per_m2": 2.31, "work_to_part_J_per_m2": 2.31, "work_to_part_before_sides_relax_J_per_m2": 3.04, "work_to_part_by_PET_MAD_J_per_m2": 1.85, "given_back_as_sides_relax_J_per_m2": {"film": 0.25, "ceramic": 0.48}, "contact_angle_degrees": 42, "metal_surface_energy_J_per_m2": 1.32, "ceramic_surface_energy_mean_of_both_faces_J_per_m2": 2.04, "first_layer_above_highest_ceramic_atom_angstrom": 1.36, "first_layer_to_nearest_ceramic_atom": {"Ga–O": {"least_angstrom": 1.88, "mean_angstrom": 2.32, "film_atoms": 12, "film_atoms_near_the_least": 7, "near_means_within_angstrom": 0.35}, "Ga–Os": {"least_angstrom": 2.49, "mean_angstrom": 2.81, "film_atoms": 12, "film_atoms_near_the_least": 8, "near_means_within_angstrom": 0.35}}, "in_the_top_angstrom_of_a_cell_of_the_bare_face": "1 O", "area_angstrom2": 120.6, "film_principal_strains": [0.053, -0.0475], "angle_as_laid_between_film_shortest_in_plane_bond_and_face_shortest_repeat_degrees": 7.5, "k_mesh": [3, 2, 1], "crystals": ["OsO₂ is indexed in P42/mnm, with a = 4.453 Å, c = 3.190 Å, as DFT relaxed it. It started from the Crystallography Open Database's entry 9007542, which PET-MAD relaxed first.", "Ga is indexed in Cmce, with a = 4.461 Å, b = 7.564 Å, c = 4.491 Å, as DFT relaxed it."], "structure_relaxed_by_PET_MAD": {"cell_angstrom": [[0.0, -9.571, 0.0], [12.595, -3.19, 0.0], [0.0, 0.0, 30.227]], "elements": ["O", "O", "O", "O", "O", "O", "Os", "Os", "Os", "Os", "Os", "Os", "Os", "Os", "Os", "Os", "Os", "Os", "O", "O", "O", "O", "O", "O", "O", "O", "O", "O", "O", "O", "O", "O", "O", "O", "O", "O", "O", "O", "O", "O", "O", "O", "Os", "Os", "Os", "Os", "Os", "Os", "Os", "Os", "Os", "Os", "Os", "Os", "O", "O", "O", "O", "O", "O", "O", "O", "O", "O", "O", "O", "O", "O", "O", "O", "O", "O", "O", "O", "O", "O", "O", "O", "Os", "Os", "Os", "Os", "Os", "Os", "Os", "Os", "Os", "Os", "Os", "Os", "O", "O", "O", "O", "O", "O", "O", "O", "O", "O", "O", "O", "O", "O", "O", "O", "O", "O", "Ga", "Ga", "Ga", "Ga", "Ga", "Ga", "Ga", "Ga", "Ga", "Ga", "Ga", "Ga", "Ga", "Ga", "Ga", "Ga", "Ga", "Ga", "Ga", "Ga", "Ga", "Ga", "Ga", "Ga", "Ga", "Ga", "Ga", "Ga", "Ga", "Ga", "Ga", "Ga", "Ga", "Ga", "Ga", "Ga", "Ga", "Ga", "Ga", "Ga", "Ga", "Ga", "Ga", "Ga", "Ga", "Ga", "Ga", "Ga", "Ga", "Ga", "Ga", "Ga", "Ga", "Ga", "Ga", "Ga", "Ga", "Ga", "Ga", "Ga", "Ga", "Ga", "Ga", "Ga", "Ga", "Ga", "Ga", "Ga", "Ga", "Ga", "Ga", "Ga"], "positions_angstrom": [[3.146, -9.57, 5.5], [3.146, -6.38, 5.5], [9.443, -9.57, 5.5], [3.146, -3.189, 5.5], [9.443, -6.38, 5.5], [9.443, -3.189, 5.5], [6.294, -9.57, 6.724], [6.294, -6.379, 6.724], [12.592, -9.57, 6.724], [6.294, -3.189, 6.724], [12.592, -6.379, 6.724], [12.592, -12.76, 6.724], [3.145, -7.974, 6.574], [3.145, -4.784, 6.574], [9.443, -7.974, 6.574], [3.145, -1.594, 6.574], [9.443, -4.784, 6.574], [9.443, -11.165, 6.574], [1.191, -7.975, 6.613], [1.191, -4.784, 6.613], [7.489, -7.975, 6.613], [1.191, -1.594, 6.613], [7.489, -4.784, 6.613], [7.489, -11.165, 6.613], [5.1, -7.975, 6.614], [5.1, -4.784, 6.614], [11.398, -7.975, 6.614], [5.1, -1.594, 6.614], [11.398, -4.784, 6.614], [11.398, -11.165, 6.614], [3.147, -9.57, 7.866], [3.147, -6.38, 7.866], [9.444, -9.57, 7.866], [3.147, -3.189, 7.866], [9.444, -6.38, 7.866], [9.444, -3.189, 7.866], [6.297, -9.571, 8.607], [6.297, -6.38, 8.607], [12.595, -9.571, 8.607], [6.297, -3.19, 8.607], [12.595, -6.38, 8.607], [12.595, -12.761, 8.607], [3.149, -9.571, 9.802], [3.149, -6.381, 9.802], [9.447, -9.571, 9.802], [3.149, -3.19, 9.802], [9.447, -6.381, 9.802], [9.447, -3.19, 9.802], [6.298, -7.976, 9.802], [6.298, -4.786, 9.802], [0.0, -4.786, 9.802], [6.298, -1.595, 9.802], [0.0, -1.595, 9.802], [0.0, -7.976, 9.802], [4.356, -7.976, 9.802], [4.356, -4.786, 9.802], [10.654, -7.976, 9.802], [4.356, -1.595, 9.802], [10.654, -4.786, 9.802], [10.654, -11.166, 9.802], [1.941, -7.976, 9.802], [1.941, -4.786, 9.802], [8.239, -7.976, 9.802], [1.941, -1.595, 9.802], [8.239, -4.786, 9.802], [8.239, -11.166, 9.802], [6.298, -9.571, 11.042], [6.31, -6.378, 11.016], [12.603, -9.559, 11.044], [6.289, -3.196, 11.013], [12.59, -6.377, 11.01], [12.579, -12.761, 11.039], [3.175, -9.548, 11.747], [3.156, -6.354, 11.744], [9.434, -9.587, 11.748], [3.169, -3.196, 11.727], [9.46, -6.388, 11.74], [9.46, -3.214, 11.748], [6.296, -9.579, 13.115], [6.279, -6.38, 13.027], [12.573, -9.553, 13.103], [6.33, -3.214, 13.02], [12.6, -6.37, 13.026], [12.644, -12.74, 13.083], [3.158, -7.939, 12.939], [3.15, -4.762, 12.951], [9.428, -7.987, 12.942], [3.193, -1.605, 12.907], [9.469, -4.812, 12.96], [9.433, -11.188, 12.952], [1.241, -7.922, 12.956], [1.21, -4.768, 13.018], [7.495, -7.954, 12.996], [1.25, -1.613, 12.919], [7.528, -4.815, 13.0], [7.515, -11.19, 12.972], [5.08, -7.962, 12.976], [5.088, -4.777, 13.006], [11.355, -7.946, 12.984], [5.118, -1.639, 12.995], [11.41, -4.765, 13.039], [11.355, -11.166, 12.97], [3.199, -9.571, 14.238], [3.115, -6.325, 14.185], [9.337, -9.585, 14.199], [3.185, -3.154, 14.178], [9.442, -6.429, 14.195], [9.489, -3.245, 14.192], [1.437, -9.959, 15.194], [3.0, -3.092, 16.063], [7.693, -9.582, 15.255], [5.962, -6.562, 15.501], [9.413, -3.698, 16.027], [12.096, -8.716, 15.511], [0.058, -2.907, 15.51], [3.202, -5.941, 16.032], [6.675, -3.119, 15.489], [4.966, -9.573, 15.276], [9.688, -6.555, 16.079], [12.339, -11.249, 15.21], [4.099, -8.013, 17.17], [5.226, -1.794, 17.178], [10.027, -9.026, 17.051], [7.572, -5.211, 17.114], [11.126, -2.292, 17.337], [1.202, -4.485, 17.274], [2.807, -10.289, 17.198], [5.05, -4.47, 17.148], [8.443, -11.2, 17.18], [7.464, -7.896, 17.225], [11.43, -5.046, 17.409], [1.286, -7.209, 17.26], [2.219, -0.925, 19.521], [4.318, -4.647, 19.521], [8.516, -2.52, 19.521], [6.417, -8.369, 19.521], [10.616, -6.242, 19.521], [0.119, -6.774, 19.521], [-0.216, -9.337, 19.521], [1.883, -3.488, 19.521], [6.081, -10.932, 19.521], [3.982, -7.21, 19.521], [8.181, -5.083, 19.521], [10.28, -8.805, 19.521], [4.318, -9.433, 20.945], [6.417, -3.584, 20.945], [10.616, -11.028, 20.945], [8.516, -7.306, 20.945], [0.119, -1.988, 20.945], [2.219, -5.71, 20.945], [1.883, -8.273, 20.945], [3.982, -2.424, 20.945], [8.181, -9.868, 20.945], [6.081, -6.146, 20.945], [10.28, -4.02, 20.945], [-0.216, -4.551, 20.945], [1.169, -8.635, 23.302], [3.268, -2.786, 23.302], [7.467, -10.23, 23.302], [5.368, -6.508, 23.302], [9.566, -4.381, 23.302], [11.665, -8.103, 23.302], [0.833, -1.627, 23.302], [2.932, -5.349, 23.302], [7.131, -3.222, 23.302], [5.032, -9.071, 23.302], [9.23, -6.944, 23.302], [11.33, -10.666, 23.302], [3.268, -7.572, 24.727], [5.368, -1.723, 24.727], [9.566, -9.167, 24.727], [7.467, -5.445, 24.727], [11.665, -3.318, 24.727], [1.169, -3.85, 24.727], [2.932, -10.134, 24.727], [5.032, -4.285, 24.727], [9.23, -11.73, 24.727], [7.131, -8.008, 24.727], [11.33, -5.881, 24.727], [0.833, -6.412, 24.727]]}, "structure_relaxed_by_DFT": {"cell_angstrom": [[0.0, -9.571, 0.0], [12.595, -3.19, 0.0], [0.0, 0.0, 30.227]], "elements": ["O", "O", "O", "O", "O", "O", "Os", "Os", "Os", "Os", "Os", "Os", "Os", "Os", "Os", "Os", "Os", "Os", "O", "O", "O", "O", "O", "O", "O", "O", "O", "O", "O", "O", "O", "O", "O", "O", "O", "O", "O", "O", "O", "O", "O", "O", "Os", "Os", "Os", "Os", "Os", "Os", "Os", "Os", "Os", "Os", "Os", "Os", "O", "O", "O", "O", "O", "O", "O", "O", "O", "O", "O", "O", "O", "O", "O", "O", "O", "O", "O", "O", "O", "O", "O", "O", "Os", "Os", "Os", "Os", "Os", "Os", "Os", "Os", "Os", "Os", "Os", "Os", "O", "O", "O", "O", "O", "O", "O", "O", "O", "O", "O", "O", "O", "O", "O", "O", "O", "O", "Ga", "Ga", "Ga", "Ga", "Ga", "Ga", "Ga", "Ga", "Ga", "Ga", "Ga", "Ga", "Ga", "Ga", "Ga", "Ga", "Ga", "Ga", "Ga", "Ga", "Ga", "Ga", "Ga", "Ga", "Ga", "Ga", "Ga", "Ga", "Ga", "Ga", "Ga", "Ga", "Ga", "Ga", "Ga", "Ga", "Ga", "Ga", "Ga", "Ga", "Ga", "Ga", "Ga", "Ga", "Ga", "Ga", "Ga", "Ga", "Ga", "Ga", "Ga", "Ga", "Ga", "Ga", "Ga", "Ga", "Ga", "Ga", "Ga", "Ga", "Ga", "Ga", "Ga", "Ga", "Ga", "Ga", "Ga", "Ga", "Ga", "Ga", "Ga", "Ga"], "positions_angstrom": [[3.146, -9.57, 5.5], [3.146, -6.38, 5.5], [9.443, -9.57, 5.5], [3.146, -3.189, 5.5], [9.443, -6.38, 5.5], [9.443, -3.189, 5.5], [6.294, -9.57, 6.724], [6.294, -6.379, 6.724], [12.592, -9.57, 6.724], [6.294, -3.189, 6.724], [12.592, -6.379, 6.724], [12.592, -12.76, 6.724], [3.145, -7.974, 6.574], [3.145, -4.784, 6.574], [9.443, -7.974, 6.574], [3.145, -1.594, 6.574], [9.443, -4.784, 6.574], [9.443, -11.165, 6.574], [1.191, -7.975, 6.613], [1.191, -4.784, 6.613], [7.489, -7.975, 6.613], [1.191, -1.594, 6.613], [7.489, -4.784, 6.613], [7.489, -11.165, 6.613], [5.1, -7.975, 6.614], [5.1, -4.784, 6.614], [11.398, -7.975, 6.614], [5.1, -1.594, 6.614], [11.398, -4.784, 6.614], [11.398, -11.165, 6.614], [3.147, -9.57, 7.866], [3.147, -6.38, 7.866], [9.444, -9.57, 7.866], [3.147, -3.189, 7.866], [9.444, -6.38, 7.866], [9.444, -3.189, 7.866], [6.297, -9.571, 8.607], [6.297, -6.38, 8.607], [12.595, -9.571, 8.607], [6.297, -3.19, 8.607], [12.595, -6.38, 8.607], [12.595, -12.761, 8.607], [3.149, -9.571, 9.802], [3.149, -6.381, 9.802], [9.447, -9.571, 9.802], [3.149, -3.19, 9.802], [9.447, -6.381, 9.802], [9.447, -3.19, 9.802], [6.298, -7.976, 9.802], [6.298, -4.786, 9.802], [0.0, -4.786, 9.802], [6.298, -1.595, 9.802], [0.0, -1.595, 9.802], [0.0, -7.976, 9.802], [4.356, -7.976, 9.802], [4.356, -4.786, 9.802], [10.654, -7.976, 9.802], [4.356, -1.595, 9.802], [10.654, -4.786, 9.802], [10.654, -11.166, 9.802], [1.941, -7.976, 9.802], [1.941, -4.786, 9.802], [8.239, -7.976, 9.802], [1.941, -1.595, 9.802], [8.239, -4.786, 9.802], [8.239, -11.166, 9.802], [6.294, -9.573, 11.018], [6.302, -6.377, 10.988], [12.601, -9.561, 11.016], [6.293, -3.197, 10.987], [12.587, -6.376, 10.996], [12.578, -12.765, 11.018], [3.165, -9.563, 11.721], [3.152, -6.363, 11.722], [9.425, -9.589, 11.724], [3.16, -3.201, 11.72], [9.452, -6.388, 11.727], [9.451, -3.219, 11.73], [6.285, -9.58, 13.087], [6.286, -6.383, 13.014], [12.578, -9.565, 13.073], [6.309, -3.218, 13.014], [12.593, -6.386, 13.03], [12.617, -12.748, 13.057], [3.149, -7.955, 12.904], [3.146, -4.777, 12.926], [9.42, -7.995, 12.914], [3.176, -1.606, 12.895], [9.461, -4.811, 12.939], [9.425, -11.186, 12.92], [1.242, -7.947, 12.919], [1.212, -4.778, 13.003], [7.498, -7.954, 12.973], [1.244, -1.623, 12.909], [7.523, -4.814, 12.99], [7.512, -11.197, 12.958], [5.063, -7.958, 12.952], [5.08, -4.786, 12.995], [11.339, -7.953, 12.964], [5.094, -1.647, 12.984], [11.397, -4.777, 13.041], [11.335, -11.162, 12.932], [3.168, -9.567, 14.187], [3.113, -6.36, 14.132], [9.336, -9.588, 14.158], [3.178, -3.175, 14.126], [9.429, -6.424, 14.143], [9.476, -3.218, 14.141], [1.381, -10.008, 15.17], [2.993, -3.119, 16.009], [7.697, -9.576, 15.201], [5.924, -6.58, 15.486], [9.404, -3.688, 15.962], [12.049, -8.607, 15.418], [0.151, -2.863, 15.54], [3.19, -5.948, 15.962], [6.695, -3.108, 15.471], [4.931, -9.589, 15.215], [9.703, -6.548, 16.006], [12.376, -11.162, 15.152], [4.226, -7.986, 17.119], [5.243, -1.835, 17.145], [10.028, -9.016, 16.986], [7.58, -5.205, 17.068], [11.11, -2.246, 17.282], [1.196, -4.563, 17.265], [2.857, -10.258, 17.139], [5.054, -4.491, 17.096], [8.365, -11.179, 17.135], [7.451, -7.881, 17.196], [11.413, -4.973, 17.382], [1.345, -7.297, 17.221], [2.225, -0.925, 19.473], [4.324, -4.647, 19.473], [8.523, -2.52, 19.473], [6.424, -8.369, 19.473], [10.622, -6.242, 19.473], [0.126, -6.774, 19.473], [-0.21, -9.336, 19.473], [1.889, -3.488, 19.473], [6.088, -10.932, 19.473], [3.989, -7.21, 19.473], [8.187, -5.083, 19.473], [10.286, -8.805, 19.473], [4.324, -9.432, 20.898], [6.424, -3.583, 20.898], [10.622, -11.027, 20.898], [8.523, -7.305, 20.898], [0.126, -1.988, 20.898], [2.225, -5.71, 20.898], [1.889, -8.273, 20.898], [3.989, -2.424, 20.898], [8.187, -9.868, 20.898], [6.088, -6.146, 20.898], [10.286, -4.019, 20.898], [-0.21, -4.551, 20.898], [1.176, -8.635, 23.255], [3.275, -2.786, 23.255], [7.473, -10.23, 23.255], [5.374, -6.508, 23.255], [9.572, -4.381, 23.255], [11.672, -8.103, 23.255], [0.84, -1.626, 23.255], [2.939, -5.348, 23.255], [7.138, -3.222, 23.255], [5.038, -9.07, 23.255], [9.237, -6.944, 23.255], [11.336, -10.666, 23.255], [3.275, -7.571, 24.68], [5.374, -1.722, 24.68], [9.572, -9.166, 24.68], [7.473, -5.444, 24.68], [11.672, -3.317, 24.68], [1.176, -3.849, 24.68], [2.939, -10.134, 24.68], [5.038, -4.285, 24.68], [9.237, -11.729, 24.68], [7.138, -8.007, 24.68], [11.336, -5.88, 24.68], [0.84, -6.412, 24.68]]}, "notes_on_the_results": {"known_limit": "There is no Hubbard U, and no spin unless the metal is a magnet, so the oxide's metal ions at the cut face may be poorly described. ", "warnings": ["The first layer's atoms have moved sideways against one another by 0.8 Å in rms, so that layer has turned or rearranged under the rest of the film, and the results are for that structure. In PET-MAD this placing takes 1.85 J/m² to part, against a median of 1.84 for all 16.", "Ga(010) is a costly face of α-Ga (1.32 J/m², against 0.75 for (100) by the same method), so it overstates how strongly gallium can hold.", "By PET-MAD's energies of known phases, these two would react, by 0.87 eV an atom. This is their contact before any new phase has grown."]}, "run_times": ["search of a film's placings with PET-MAD (180 atoms): 222 s on 16 vCPUs (AMD EPYC).", "r²SCAN+rVV10 relaxation of a slab, 5 runs (72 to 180 atoms): 68 to 1,592 s each on 16 vCPUs (AMD EPYC, Intel Xeon)."]}